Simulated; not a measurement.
{"step": "Al(C2H5)3* → Al(C2H5)2* + C2H5*", "covered_by": "Me-amd*, 4 in the cell, or 2.5 a nm²", "abbreviations": {"Me-amd": "N,N'-dimethylacetamidinate, C4H9N2"}, "face": "RuAl(100)", "about": "Part of a network of reactions for the thermal atomic layer deposition of RuAl on itself. The slab was cut from the crystal at rev-vdW-DF2's lattice (a = 2.993 Å), and is 8.8 Å thick, with its lowest 57% of atoms held and Al outermost. In rev-vdW-DF2 it had the lowest surface energy of 8 endings of 5 low-index faces that aren't polar, each in its smallest cell, at chemical potentials midway between those of the film's equilibria with its two neighbouring solids. In rev-vdW-DF2's tests of this slab with Cl, CO and an adatom, a finer k-mesh than the energies' moved an energy of adsorption by up to 0.02 eV (0.9%), a wider cell (where the site was the same) by 0.02 eV (0.9%), and more held layers by 0.02 eV (1.2%), where the percentages are of those energies' mean size.", "method": "Plane-wave PAW DFT in our DFT code. rev-vdW-DF2 made the structures and vibrations, from starts that learned potentials proposed, and r²SCAN+rVV10, optB88-vdW and RPBE are single points on those structures. optB88-vdW is close kin to rev-vdW-DF2, so their agreement shows little. RPBE has no dispersion, so it binds large fragments too weakly, to the slab and to each other. A star marks what is adsorbed. Energies are electronic, with no zero-point energy unless they say so. PET-MAD ran with D3 dispersion. The slab is Al72Ru54, with its lowest 72 atoms held, in a cell of 1.61 nm² by 27.5 Å, with a dipole correction. Its k-mesh is 2×2 shifted for structures and 3×3 for energies, which are extrapolated from a Gaussian smearing of 0.2 eV. Each energy had a search for lower electronic states. rev-vdW-DF2's also tested for a magnet, and the other methods have spin only where it found one. In a bond or a structure the slab's atoms are marked (s) and the layer's (l), and z is from the slab's highest atom under the layer alone. Atoms count as bonded within 1.22 times the sum of their covalent radii plus 0.1 Å, and hollows of different stacking aren't told apart. Wavenumbers are with the slab held still, so by the reduced mass the stretch of a bond to one of its atoms is too low, by up to about half where that atom is much the lighter. The layer is held still too, so the stretch of a heavy atom's bond to one of its light atoms can be several times too low. The layer's copies are spectators, and whatever the equation names is added to them. Every structure has that same count, which stay whole on the slab but are arranged anew, and its energy is taken against the layer alone, as its own search arranged it, which needn't be the lowest way. What is added can squeeze the spectators into the rest of a small cell, which can cost more than on a wide face at this coverage. Only a metal atom that is added, bare or in a complex, may bond to spectators, and not if one of its ligands is their like. Any other bond to one counts as another species, and so as another step. Whether such a layer would form, or last at a process's temperature, isn't tested here. Each reactant and product is at its lowest found, in a cell of its own with the whole layer. But Al(C2H5)3* was sought by landing the free molecule, so a lower form may lie behind a barrier. A path may pass through such a form, and the values still count from the given one.", "the_layer_alone_in_rev-vdW-DF2": {"copies_by_their_bonds": {"N to 1 Al (×2)": 4}}, "search": "The learned potential PET-MAD began 18 scans and 40 guesses with the bonds half made, tried tops in 64 further arrangements of the spectators, and refined the lowest. DFT tried 2 of its lowest paths, and a lower one may exist. Moves between sites, of the spectators too, are taken to be faster than the step.", "known_errors": ["Against 15 barriers of small molecules on Ru, Rh, Ir and NiAl, derived from measurements (three are those of functionals that match molecular beams, one of them RPBE), the mean absolute error was 0.41 eV (46% of the mean size) in rev-vdW-DF2, 0.50 (55%) in r²SCAN+rVV10, 0.35 (39%) in optB88-vdW and 0.16 (18%) in RPBE. On average rev-vdW-DF2 put the 7 from the gas 0.56 eV (77%) too low, the 5 splittings on the surface 0.29 eV (31%) too low and the 3 recombinations 0.28 eV (22%) too high. In rev-vdW-DF2, 29 differences between them of over 0.2 eV (0.87 on average) were 58% off, and 86% had the right sign. So rev-vdW-DF2 missed our pass mark (0.2 eV and 25%, with differences under 50% off and 85% right in sign). RPBE met it. Trends between faces are barely tested. No measured case had a halogen, a precursor or a large ligand, or was on Mo or a silicide.", "In all 26 whole reactions that were checked against tabulated enthalpies (of metal halides, carbonyls and RuO₄), all four methods put the way from the gaseous precursor to the film too far uphill, by a mean 1.6 to 1.9 eV a molecule (47% to 57% of the mean size). Their spread doesn't show this error, and how it's shared among the steps is unknown.", "That check is of clean faces. Among spectators only two values were checked, water's binding among O on Ru and CO's barrier to burning among O on Rh (with 0.44 of a layer, against the measured 0.5), and the mean absolute error was 0.18 eV (20% of the mean size) in rev-vdW-DF2, 0.33 (37%) in r²SCAN+rVV10, 0.18 (21%) in optB88-vdW and 0.27 (30%) in RPBE. These are too few for a pass.", "A lower arrangement may exist. A fragment that is no step's reactant has seldom had such a start.", "Of 161 random states and tops on covered faces, a search twice as long from another seed found one lower by over 0.1 eV for 29 (18%), by 1.12 eV at most, and only a higher one for 25. It found one for 1 of the 2 that had none.", "In 14 random cases with no spin in the narrower cells, VASP's r²SCAN+rVV10 gave the saddles' heights over their two ends within 0.008 eV of this program's on average (1.0% of their mean size), and 0.04 eV at worst."], "outcome": "The top is a saddle that was converged on DFT's forces, with a negative curvature along its mode. DFT relaxations from its two sides gave the structures before and after it. Those could stop at 0.05 eV/Å, so either may be a shelf and no true minimum.", "top_above_the_reactants_eV": {"covered": {"rev-vdW-DF2": 0.88, "r²SCAN+rVV10": 1.04, "optB88-vdW": 0.84, "RPBE": 0.93, "range": "0.20 eV, 22% of their mean size (0.20 eV without RPBE)"}, "clean": {"rev-vdW-DF2": 0.79, "r²SCAN+rVV10": 0.95, "optB88-vdW": 0.74, "RPBE": 0.7}}, "top_above_the_free_molecule_eV": {"covered": {"rev-vdW-DF2": -0.1, "r²SCAN+rVV10": -0.24, "optB88-vdW": -0.27, "RPBE": 2.84, "range": "3.11 eV, 361% of their mean size (0.17 eV without RPBE)", "signs": "differ, but only by RPBE's"}, "clean": {"rev-vdW-DF2": -0.9, "r²SCAN+rVV10": -0.94, "optB88-vdW": -0.95, "RPBE": 0.4}}, "rise_of_the_top_from_the_clean_face_eV": {"rev-vdW-DF2": 0.79, "r²SCAN+rVV10": 0.7, "optB88-vdW": 0.68, "RPBE": 2.44, "range": "1.76 eV, 153% of their mean size (0.11 eV without RPBE)", "signs": "agree"}, "entrance": {"about": "A rough estimate of what it costs to get through the layer. PET-MAD pressed the molecule through the layer onto the slab and lifted it off in several ways, and DFT relaxed only the highest point of the lowest one or two, with the height of its centre held and springs that keep its bonds from stretching far, which can raise it. A point whose layer then moved by over 0.8 Å is passed over, so the easiest way in may be lower. It lay 2.2 Å from the slab. That is no saddle, it includes any rearranging of the layer, and the factor has no entropy. In rev-vdW-DF2 it takes 0.9 eV/Å to hold it there, so it's on a steep slope, and the top lies elsewhere. The layer moved by up to 0.8 Å in that relaxation, so a point further in may lie higher.", "above_the_free_molecule_eV": {"optB88-vdW": 0.05, "RPBE": 2.9, "signs": "agree"}, "°C": [200, 300, 400], "log10_Boltzmann_factor": {"rev-vdW-DF2": [-2.7, -2.2, -1.9], "r²SCAN+rVV10": [-2.7, -2.2, -1.9], "optB88-vdW": [-0.5, -0.4, -0.4], "RPBE": [-30.9, -25.5, -21.7], "range": [30.4, 25.1, 21.3], "range_without_RPBE": [2.2, 1.8, 1.5]}}, "rates": {"about": "By transition-state theory, at kT/h over the highest in free energy of the top and the two sides, with no tunnelling, diffusion or count of equivalent paths. Where two fragments meet, a constant is per site, and is to be multiplied by both coverages. The adsorbate's atoms vibrate harmonically on a rigid slab, with imaginary modes and those under 50 cm⁻¹ raised to that, which understates the entropy of what is loosely bound. They leave out the layer's own vibrations and the entropy of its arrangements. The products apart have no energy here, so no rise to them is counted.", "°C": [200, 300, 400], "forward": {"rev-vdW-DF2_zero_point_change_to_the_top_eV": -0.03, "rev-vdW-DF2_prefactor_over_the_top_at_300_°C_per_s": "8.5e+12", "log10_rate_constant_per_s": {"rev-vdW-DF2": [3.9, 5.5, 6.6], "r²SCAN+rVV10": [2.1, 4.1, 5.4], "optB88-vdW": [4.3, 5.8, 6.9], "RPBE": [3.4, 5.1, 6.3], "range": [2.2, 1.7, 1.5], "range_without_RPBE": [2.2, 1.7, 1.5]}}, "from_the_gas": {"about": "Of an ideal gas that is trapped at every collision, and then either leaves or takes this step, on 15 sites a nm². It assumes a free way to where the path begins, which may be a ready hole in the layer, so the real chance may be orders of magnitude lower, as by the entrance's factor.", "collisions_per_site_and_s_at_10_Pa": [7600.0, 6900.0, 6300.0], "log10_chance_per_collision_if_the_way_in_is_free": {"rev-vdW-DF2": [-7.5, -7.5, -7.5], "r²SCAN+rVV10": [-6.0, -6.3, -6.4], "optB88-vdW": [-5.7, -6.0, -6.2], "RPBE": [-38.8, -33.4, -29.5], "range": [33.1, 27.4, 23.3], "range_without_RPBE": [1.8, 1.5, 1.3]}}}, "in_rev-vdW-DF2": {"apart": {"Al(C2H5)3*": "Al to 4 Al and 1 Ru; C to 1 Al"}, "along_the_path": {"before": {"eV_against_the_top_on_the_structures_mesh": -0.62, "parting_Al1–C9_Å": 2.4, "bonded": "Al to 4 Al and 1 Ru; C to 1 Al (×2)"}, "top": {"eV_against_the_top_on_the_structures_mesh": 0.0, "parting_Al1–C9_Å": 3.76, "bonded": "Al to 4 Al and 1 Ru; C to 2 Al; C to 1 Al"}, "after": {"eV_against_the_top_on_the_structures_mesh": -0.26, "parting_Al1–C9_Å": 4.44, "bonded": "Al to 4 Al and 1 Ru; C to 1 Al (×2)"}}, "at_the_top": {"bonds_to_the_slab_Å": {"Al1–Ru(s)": [2.47], "Al1–Al(s)": [2.62, 2.78, 2.97, 3.07], "C9–Al(s)": [2.25, 2.46], "C16–Al(s)": [2.46]}, "own_bonds_Å": {"Al1–C2": 2.01, "C2–C5": 1.53, "C9–C12": 1.53, "Al1–C16": 2.09, "C16–C19": 1.54}, "bader_charge_e": -0.5, "bader_charges_e": {"Al1": 1.9, "C2": -0.62, "C5": 0.03, "C9": -0.67, "C12": 0.03, "C16": -0.73, "C19": 0.01}, "work_function_eV": {"the_layer_alone": 2.05, "with_it": 2.33}, "wavenumbers_cm-1": "54i 68 97 112 132 132 148 171 180 191 193 210 227 240 254 279 283 333 355 405 476 524 567 610 880 888 891 925 942 943 967 980 984 1162 1172 1172 1210 1215 1225 1343 1346 1356 1361 1383 1397 1434 1437 1439 1447 1451 1458 2828 2854 2865 2879 2883 2894 2906 2908 2933 2960 2984 2994 3001 3006 3045", "to_the_nearest_spectators_Å": ["H17–H(l) 2.09", "H14–H(l) 2.10", "H15–H(l) 2.16"], "structure_Å": "Al1 0.00 0.00 1.55; C2 0.31 -1.08 3.22; H3 0.14 -2.15 3.00; H4 1.40 -1.01 3.40; C5 -0.44 -0.70 4.50; H6 -0.18 -1.35 5.35; H7 -1.53 -0.76 4.37; H8 -0.22 0.33 4.81; C9 -3.34 -1.69 1.91; H10 -2.23 -1.66 2.01; H11 -3.47 -2.79 1.87; C12 -3.95 -1.23 3.24; H13 -3.67 -1.89 4.08; H14 -3.62 -0.22 3.51; H15 -5.05 -1.21 3.20; C16 0.11 1.91 2.39; H17 -0.16 2.88 1.92; H18 -0.69 1.80 3.15; C19 1.47 2.09 3.08; H20 1.73 1.21 3.69; H21 2.28 2.20 2.33; H22 1.51 2.97 3.75; Ru(s) -0.17 -0.26 -0.90; Al(s) -0.16 -2.54 -0.17; Al(s) -0.13 2.06 -0.06; Al(s) -2.50 -0.39 0.00; Al(s) 2.17 -0.29 -0.16; Al(s) -4.30 -2.27 -0.04; H(l) 0.13 4.50 3.22; H(l) -2.71 1.44 2.59; H(l) -6.05 -2.76 2.07"}}, "notes": ["Some of the clean face's values are from a cell of another width.", "In RPBE the reactant lies above the free molecule at this structure, so barriers and rates from that state mean little there."], "run_times": ["a search for a fragment's layers with the learned potential PET-MAD (246 atoms): 6,100 s on 16 vCPUs (AMD EPYC).", "anneals by molecular dynamics, and relaxations with a learned potential, and not DFT (186 atoms): 142 s on one shared H100.", "relaxations with a learned potential, and not DFT (186 atoms): 2 s on one shared H100.", "rev-vdW-DF2 relaxation of a slab in our DFT code, 5 runs (186 atoms): 234 to 580 s each on 16 vCPUs (AMD EPYC).", "rev-vdW-DF2 single point on a slab in our DFT code, with a search for lower electronic states, 3 runs (186 atoms): 67 to 484 s each on 16 vCPUs (AMD EPYC).", "a search for a fragment's poses with the learned potential PET-MAD (148 atoms): 2,093 s on 16 vCPUs (AMD EPYC).", "a search for a step's saddles with the learned potential PET-MAD, 2 runs (148 to 208 atoms): 2,459 to 3,288 s each on 16 vCPUs (AMD EPYC).", "a search for a fragment's poses among spectators with the learned potential PET-MAD (208 atoms): 4,354 s on 16 vCPUs (Intel Xeon).", "rev-vdW-DF2 search for a saddle and its ends in our DFT code, with the learned potential PET-MAD choosing the steps (208 atoms): 1,829 s on 16 vCPUs (AMD EPYC).", "r²SCAN+rVV10 single point on a slab in our DFT code, with a search for lower electronic states (186 atoms): 220 s on 16 vCPUs (AMD EPYC).", "optB88-vdW single point on a slab in our DFT code, with a search for lower electronic states (186 atoms): 398 s on 16 vCPUs (Intel Xeon).", "RPBE single point on a slab in our DFT code, with a search for lower electronic states (186 atoms): 143 s on 16 vCPUs (Intel Xeon).", "rev-vdW-DF2 single point on a slab in our DFT code, with a search for lower electronic states (208 atoms): 148 s on 32 vCPUs (AMD EPYC).", "r²SCAN+rVV10 single point on a slab in our DFT code, with a search for lower electronic states (208 atoms): 157 s on 32 vCPUs (AMD EPYC).", "optB88-vdW single point on a slab in our DFT code, with a search for lower electronic states (208 atoms): 57 s on 32 vCPUs (AMD EPYC).", "RPBE single point on a slab in our DFT code, with a search for lower electronic states (208 atoms): 43 s on 32 vCPUs (AMD EPYC).", "rev-vdW-DF2 force constants of an adsorbate by finite differences in our DFT code, 4 runs (208 atoms): 807 to 2,804 s each on 16 vCPUs (AMD EPYC, Intel Xeon)."]}